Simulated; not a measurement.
{"formula": "Rh5IrS8", "space_group": "F-43m", "property": "plasma frequency and Fermi velocity", "method": {"name": "r²SCAN", "program": "The DFT code and BoltzTraP2 26.3.1", "known_error": "In our tests on 28 metals, its plasma frequencies missed the measured ones by 13% in the median and were mostly too high, most of all in the magnets Fe and FeSn, at 1.7 and 2.6 times the measured."}, "notes": ["BoltzTraP2 interpolated the bands from 3654 irreducible k-points. The sums over the Fermi surface are at 300 K, without spin–orbit coupling. The plasma frequency is Drude's, unscreened. All electrons are taken to have one mean free path λ, which isn't calculated. Correlations that make electrons heavier are left out."], "structure": {"cell": {"a": 9.799}, "sites": [["Rh", "4a", 0, 0, 0], ["Rh", "16e", 0.6252, 0.6252, 0.6252], ["Ir", "4c", 0.25, 0.25, 0.25], ["S", "16e", 0.3823, 0.3823, 0.3823], ["S", "16e", 0.8668, 0.8668, 0.8668]], "relaxed_in": "r²SCAN", "starting_structure": "a calculated one from the Alexandria database"}, "values": {"plasma_frequency_eV": 3.03, "rms_fermi_velocity_1e5_m_per_s": 3.72, "resistivity_times_mean_free_path_1e-16_ohm_m2": 22.1}, "ground_state": {"method": "r²SCAN", "program": "dft", "energy_above_hull_meV_per_atom": 85, "magnetic_order": "none"}, "notes_on_the_results": {"notes": ["On their own k-mesh, these sums have 0.43 states per eV and atom at the Fermi level."]}, "run_times": {"this_property": ["r²SCAN single point with band energies, 2 runs (14 atoms, 6×6×6 k-mesh): 21 s (bands at 20 k-points) and 45 s (bands at 45 k-points) on 4 vCPUs (Intel Xeon).", "r²SCAN single point with band energies, 15 runs (14 atoms, 6×6×6 k-mesh): from 19 s (bands at 84 k-points) to 2.4 min (bands at 914 k-points) on 16 vCPUs (Intel Xeon), summing to 17 min.", "BoltzTraP2, band interpolation and Boltzmann transport, 6 runs (14 atoms, 7 bands): from 3 s (45 irreducible k-points) to 31 s (1,330 irreducible k-points) on 4 vCPUs (AMD EPYC), summing to 58 s.", "BoltzTraP2, band interpolation and Boltzmann transport (14 atoms, 7 bands, 3,654 irreducible k-points): 2.5 min on 32 vCPUs (AMD EPYC).", "Together these used 6.0 vCPU-hours."]}}